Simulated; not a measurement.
{"formula": "Y6Ir2O", "space_group": "P2_1/c", "property": "surface energy and work function", "of": {"face": "(1 0 -1)", "termination": "2 Y, with Y at 0.40 Å beneath it as cut"}, "method": {"name": "r²SCAN on a slab", "program": "dft", "known_error": "In our r²SCAN tests on four faces of Fe and Ni, work functions were 0.25 to 1.0 eV too low, and Fe's mean surface energy matched measurement; other magnets' are untested."}, "notes": ["The slab was started in the crystal's magnetic order, and no other was tried at the face.", "The surface stress is rough: in our test on one face of a metal, it went from 0.8 to 1.9 N/m with the mesh and the thickness.", "The cut breaks 21.1 Y–Y (3.36 to 3.59 Å), 9.1 Y–Ir (2.87 to 2.96 Å) and 3.0 Y–O (2.42 Å) bonds per nm², for the two new faces together.", "The slab is bare and stoichiometric. A learned potential (PET-OMat) chose its cut and starting positions, from which r²SCAN relaxed it. A reconstruction may have been missed, and no other thickness was tried.", "The values leave out spin–orbit coupling."], "caution": "The crystal's structure or ground state is in some doubt; see the notes after the results.", "values": {"surface_energy_J_per_m2": 1.28, "work_function_eV": 2.76, "tensile_surface_stress_averaged_over_directions_N_per_m": 2.1, "outer_atoms_move_out_from_slab_middle_A": {"Y": {"least": -0.08, "greatest": 0.04}}}, "structure": {"cell": {"a": 6.406, "b": 7.088, "c": 11.202, "beta": 123.46}, "sites": [["Y", "4e", 0.1252, 0.0385, 0.2447], ["Y", "4e", 0.2386, 0.6832, 0.0627], ["Y", "4e", 0.372, 0.172, 0.0596], ["Ir", "4e", 0.2936, 0.104, 0.7548], ["O", "2a", 0, 0, 0]], "relaxed_in": "r²SCAN", "starting_structure": "a calculated one from the Alexandria database", "slab": {"atoms": 36, "thickness_A": 12.8, "surface_cell": {"a": 7.09, "b": 9.35, "gamma": 90.0}}}, "ground_state": {"method": "r²SCAN", "program": "dft", "energy_above_hull_meV_per_atom": 28, "magnetic_order": "ferromagnetic", "kind_of_order_is_decided_in_this_method": false}, "notes_on_the_results": {"notes": ["The remaining notes are on the crystal's structure and ground state.", "The magnetic order is undecided, since a rougher run with opposed spins, which are slight within the atomic spheres, ended near or below parallel spins and wasn't followed up. DFT often gives a metal weak moments that the real one lacks, so this one's may not be real."]}, "run_times": {"this_property": ["The learned potential PET-OMat, first guess at the structure, which DFT may not use (18 atoms): 16 s on 4 vCPUs (AMD EPYC).", "The learned potential PET-OMat, screening and relaxations of candidate slabs, 3 runs (at most 96 atoms): from 84 s (1 face) to 4.7 min (14 faces) on 16 vCPUs (AMD EPYC), summing to 8.3 min.", "r²SCAN relaxation in a fixed cell, 4 runs (spin-polarised, cell with vacuum): from 6.0 min (36 atoms, 24 k-points, 7 steps) to 21 min (72 atoms, 18 k-points, 6 steps) on 16 vCPUs, summing to 51 min.", "r²SCAN single point, 5 runs (spin-polarised): from 3.8 min (18 atoms, 528 k-points) to 29 min (72 atoms, 40 k-points, cell with vacuum) on 16 vCPUs (AMD EPYC), summing to 62 min.", "r²SCAN single point, 3 runs (spin-polarised): from 4.9 min (18 atoms, 504 k-points) to 7.2 min (36 atoms, 280 k-points) on 16 vCPUs (AMD EPYC), summing to 17 min.", "Together these used 37 vCPU-hours.", "These runs were for 4 cuts of its faces together."]}}